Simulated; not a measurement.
{"formula": "C14H14BrNO5", "space_group": "P2_1", "property": "band gap", "method": {"name": "HSE06, without phonons or spin–orbit coupling, but for the values that name the coupling", "program": "dft", "known_error": ""}, "notes": ["Coordinates of k are in the reciprocal axes of the conventional cell."], "structure": {"cell": {"a": 9.898, "b": 6.979, "c": 11.004, "beta": 116.38}, "sites": [["C", "2a", 0.0278, 0.0076, 0.2161], ["C", "2a", 0.0193, 0.5814, 0.5938], ["C", "2a", 0.0477, 0.5, 0.0549], ["C", "2a", 0.1031, 0.9866, 0.0381], ["C", "2a", 0.1238, 0.5135, 0.8762], ["C", "2a", 0.1411, 0.9925, 0.1754], ["C", "2a", 0.1611, 0.513, 0.0141], ["C", "2a", 0.1722, 0.6537, 0.6938], ["C", "2a", 0.2383, 0.5276, 0.8217], ["C", "2a", 0.2776, 0.3315, 0.7823], ["C", "2a", 0.2804, 0.6722, 0.6302], ["C", "2a", 0.326, 0.4769, 0.5997], ["C", "2a", 0.3957, 0.3448, 0.7239], ["C", "2a", 0.4278, 0.1506, 0.6805], ["H", "2a", 0.1506, 0.7959, 0.7241], ["H", "2a", 0.1904, 0.9706, 0.0053], ["H", "2a", 0.1776, 0.2586, 0.7071], ["H", "2a", 0.2286, 0.7579, 0.5379], ["H", "2a", 0.2581, 0.9839, 0.2498], ["H", "2a", 0.2276, 0.4038, 0.5221], ["H", "2a", 0.278, 0.5251, 0.0879], ["H", "2a", 0.3403, 0.596, 0.8974], ["H", "2a", 0.3243, 0.0851, 0.6056], ["H", "2a", 0.3797, 0.7506, 0.7015], ["H", "2a", 0.4086, 0.4915, 0.5594], ["H", "2a", 0.4733, 0.0349, 0.1388], ["H", "2a", 0.48, 0.054, 0.7668], ["H", "2a", 0.5063, 0.1707, 0.6364], ["O", "2a", 0.0289, 0.0838, 0.5281], ["O", "2a", 0.0733, 0.0118, 0.3549], ["O", "2a", 0.3116, 0.0267, 0.8759], ["O", "2a", 0.4143, 0.2624, 0.0141], ["O", "2a", 0.4641, 0.913, 0.177], ["N", "2a", 0.3374, 0.1973, 0.8999], ["Br", "2a", 0.0993, 0.5059, 0.2432]], "relaxed_in": "r²SCAN+rVV10", "starting_structure": "a measured one from the Crystallography Open Database"}, "values": {"band_gap_eV": 2.92, "gap_type": "direct", "valence_top_at": "Γ", "conduction_bottom_at": "Γ", "least_direct_gap_eV": 2.92, "band_gap_with_spin_orbit_eV": 2.92}, "ground_state": {"method": "r²SCAN+rVV10", "program": "dft", "energy_above_hull_meV_per_atom": 320, "band_gap_eV": 1.99, "magnetic_order": "none"}, "notes_on_the_results": {"notes": ["The valence bands are as high at the zone-boundary point k = (0.5, 0, 0), to within 0.01 eV.", "Spin–orbit coupling doesn't change the gap in r²SCAN on this structure, and so is taken not to change HSE06's."]}, "run_times": {"this_property": ["HSE06 single point with band energies (70 atoms, 18 k-points, bands at 7 k-points): 81 s on 32 vCPUs (Intel Xeon).", "r²SCAN single point, 2 runs (70 atoms): 9 s (18 k-points) and 46 s (60 k-points) on 16 vCPUs.", "r²SCAN single point with band energies, 2 runs (70 atoms, 18 k-points): 30 s (bands at 57 k-points) and 40 s (bands at 23 k-points) on 16 vCPUs.", "r²SCAN+SOC single point with band energies (70 atoms, 18 k-points, with a search for the band edges over many further k-points): 3.9 min on 16 vCPUs (Intel Xeon).", "Together these used 2.3 vCPU-hours.", "Of these, the runs added for a study of the band edges with spin–orbit coupling (methods run: r²SCAN, r²SCAN+SOC) used 95 vCPU-minutes.", "A calculation may also rest on runs that weren't added for it."]}}